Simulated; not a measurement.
{"formula": "Ba3RhZn2", "space_group": "Pnma", "property": "electric field gradients and quadrupole couplings", "method": {"name": "r²SCAN", "program": "dft", "known_error": "In our tests on 74 crystals, 83 quadrupole couplings of various elements lay typically 10% from the measured ones, and within 25% four times in five, though small ones can be far off."}, "notes": ["The gradients are for atoms at rest. Vzz is the tensor's principal value of largest size. A coupling is the size of eQVzz/h, for the isotope's tabulated quadrupole moment Q (Stone, IAEA, INDC(NDS)-0833, 2021). A site's number counts its element's sites in the structure's order."], "caution": "Some of these results are doubtful; see the notes after them.", "structure": {"cell": {"a": 13.503, "b": 4.478, "c": 13.613}, "sites": [["Ba", "4c", 0.0679, 0.25, 0.1293], ["Ba", "4c", 0.2135, 0.25, 0.801], ["Ba", "4c", 0.3895, 0.25, 0.0572], ["Rh", "4c", 0.1314, 0.25, 0.3699], ["Zn", "4c", 0.2832, 0.25, 0.4849], ["Zn", "4c", 0.4515, 0.25, 0.8225]], "relaxed_in": "r²SCAN", "starting_structure": "a calculated one from the Alexandria database"}, "values": {"sites": {"Ba1": {"Vzz_1e21_V_per_m2": -7.69, "asymmetry": 0.11, "isotope": "137Ba", "quadrupole_coupling_size_MHz": 43.9, "highest_NQR_line_MHz": 22.0}, "Ba2": {"Vzz_1e21_V_per_m2": -3.18, "asymmetry": 0.6, "isotope": "137Ba", "quadrupole_coupling_size_MHz": 18.2, "highest_NQR_line_MHz": 9.61}, "Ba3": {"Vzz_1e21_V_per_m2": 10.6, "asymmetry": 0.74, "isotope": "137Ba", "quadrupole_coupling_size_MHz": 60.2, "highest_NQR_line_MHz": 32.8}, "Rh": {"Vzz_1e21_V_per_m2": 4.47, "asymmetry": 0.24}, "Zn1": {"Vzz_1e21_V_per_m2": -6.69, "asymmetry": 0.68, "Vzz_axis": "towards a neighbouring Rh", "isotope": "67Zn", "quadrupole_coupling_size_MHz": 19.7, "highest_NQR_line_MHz": 5.5}, "Zn2": {"Vzz_1e21_V_per_m2": 6.58, "asymmetry": 0.88, "Vzz_axis": "at 89° to its shortest bond (to Rh)", "isotope": "67Zn", "quadrupole_coupling_size_MHz": 19.4, "highest_NQR_line_MHz": 5.24}}}, "ground_state": {"method": "r²SCAN", "program": "dft", "energy_above_hull_meV_per_atom": 28, "magnetic_order": "none"}, "notes_on_the_results": {"notes": ["At Ba1, Ba2, Ba3 and Rh, a coarser mesh of k-points may change the gradient by up to a quarter, or by 0.04 × 10²¹ V/m² where it is small.", "Where the asymmetry is near 1, Vzz's sign and axis say little."]}, "run_times": {"this_property": ["r²SCAN single point with electric field gradients, 2 runs (24 atoms): 28 s (108 k-points) and 53 s (224 k-points) on 16 vCPUs (AMD EPYC)."]}}